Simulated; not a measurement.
{"formula": "Ti2GeC", "space_group": "P6_3/mmc", "property": "sound speeds, the Debye temperature, and rough estimates of the thermal conductivity", "method": {"name": "Christoffel's equation for sound, starting from the crystal as relaxed in r²SCAN+rVV10", "program": "dft", "run_in": "r²SCAN+rVV10", "by_quantity": ["Debye temperature, longitudinal speed of sound, transverse speed of sound: r²SCAN+rVV10, from the elastic constants"], "in_general": "The elastic constants, from strained cells in the ground state's own method, give the speeds and the Debye temperature. Cahill's model gives the conductivity of a glass, and Slack's formula a rough one for the crystal, with no scattering calculated and the anharmonicity guessed from Poisson's ratio. In our test on 51 measured crystals, with r²SCAN's elastic constants, Slack's was typically off by a factor of 2.6, either way. The ground state's own program gives the stresses. Our own scripts fit the elastic constants to them, and apply the published formulas."}, "values": {"longitudinal_sound_speed_of_a_polycrystal_in_km/s": 7.58, "shear_sound_speed_of_a_polycrystal_in_km/s": 4.54, "Debye_mean_of_the_sound_speeds_in_km/s": 5.02, "highest_sound_speed_in_any_direction_in_km/s": 7.75, "lowest_sound_speed_in_any_direction_in_km/s": 4.3, "acoustic_impedance_of_a_polycrystal_in_MRayl": 43.0, "Debye_temperature_from_the_elastic_constants_in_K": 632, "least_lattice_thermal_conductivity_at_300_K_by_Cahill's_model_in_W/(m_K)": 1.3, "lattice_thermal_conductivity_at_300_K_by_Slack's_formula_in_W/(m_K)": null}, "structure": {"cell": {"a": 3.077, "c": 12.884}, "sites": [["Ti", "4f", "1/3", "2/3", 0.5895], ["Ge", "2c", "1/3", "2/3", 0.25], ["C", "2a", 0, 0, 0]], "relaxed_in": "r²SCAN+rVV10", "starting_structure": "a calculated one from the Materials Project"}, "notes_on_the_results": {"notes": ["Sound, from the elastic constants by the DFT code's r²SCAN+rVV10: in a polycrystal 7.58 km/s lengthwise and 4.54 in shear, from a bulk modulus of 170 GPa, a shear modulus of 117 GPa and a density of 5.67 g/cm³. Its acoustic impedance is 43.0 MRayl.", "The three waves' speeds in km/s are 7.40, 4.77 and 4.47 along a; 7.52, 4.77 and 4.77 along c. Over all directions they range from 4.30 to 7.75.", "Debye temperature: 632 K, from a mean speed of 5.02 km/s, which is over the single crystal's directions and weights the slowest waves most.", "Cahill's model gives 1.30 W/(m K) at 300 K for the conductivity that its lattice would have as a glass, which is roughly the least that it could have.", "In r²SCAN+rVV10 it is a metal, whose electrons carry and scatter heat, so Slack's estimate is left out."]}, "run_times": {"this_calculation": ["r²SCAN+rVV10 relaxation in a fixed cell for the elastic constants, 4 runs (8 atoms, 2,904 k-points): from 13 s (3 steps) to 67 s (5 steps) on 16 vCPUs (AMD EPYC), summing to 2.7 min."]}}